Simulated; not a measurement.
{"formula": "CdUO4", "space_group": "Cmmm", "property": "dielectric response", "method": {"name": "r²SCAN perturbation theory, at 0 K", "program": "dft", "known_error": "In our tests against measurements, in r²SCAN, electronic permittivities under 5, in transition metals' compounds, were typically 10% off (4 crystals), and static ones under 20 were 4% off (85, mostly measured at room temperature), but no tested crystal had Pa or a heavier actinide."}, "notes": ["The indices and the reflectance, at normal incidence, hold well below the gap and above the vibrations, and the polarisability is by Clausius and Mossotti's relation. A single permittivity is a mean over directions, and the single index and the reflectance follow from the mean electronic permittivity. The principal indices are listed lowest first, and the birefringence is their spread.", "Tensors have x along a and y in the plane of a and b, and a Born tensor is that of the atom at its site's listed position, with a row for each direction of the field. An element's sites are numbered in the structure's order.", "The listed frequencies are harmonic, at Γ and transverse, with each degenerate set given once. Stability away from Γ wasn't calculated.", "The values leave out spin–orbit coupling.", "The remaining notes are on the crystal's structure and ground state.", "Where empty 5f levels set the gap, that in r²SCAN can be far narrower than a hybrid functional's, and we haven't tested it against measurement.", "With spin–orbit coupling a gap in r²SCAN is usually too narrow, so it needn't be nearer the real one than the gap without."], "values": {"static_permittivity": 14.1, "electronic_permittivity": 4.86, "ionic_permittivity": 9.23, "refractive_index": 2.21, "principal_refractive_indices": [1.962, 2.207, 2.422], "birefringence": 0.459, "reflectance_below_the_gap": 0.141, "electronic_polarisability_Å3_per_formula_unit": 11.5, "static_permittivity_tensor": [[14.6, 0, 0], [0, 9.07, 0], [0, 0, 18.6]], "electronic_permittivity_tensor": [[4.87, 0, 0], [0, 3.85, 0], [0, 0, 5.86]], "born_charges_e": [{"site": "Cd", "mean": 2.8, "tensor": [[3.12, 0, 0], [0, 2.93, 0], [0, 0, 2.36]]}, {"site": "U", "mean": 6.2, "tensor": [[6.7, 0, 0], [0, 3.43, 0], [0, 0, 8.45]]}, {"site": "O1", "mean": -2.15, "tensor": [[-4.1, 0, 0], [0, -0.94, 0], [0, 0, -1.4]]}, {"site": "O2", "mean": -2.35, "tensor": [[-0.81, 0, 0], [0, -2.24, 0], [0, 0, -4.01]]}], "infrared_active_frequencies_cm-1": [112, 138, 163, 211, 289, 326, 397, 476, 597], "permittivity_that_each_adds": [0.0, 1.93, 0.66, 0.53, 0.12, 3.34, 0.91, 0.55, 1.19], "other_optical_frequencies_cm-1": [85, 227, 298, 315, 483, 720], "highest_polar_longitudinal_frequency_cm-1": 795}, "structure": {"cell": {"a": 6.871, "b": 7.059, "c": 3.526}, "sites": [["Cd", "2a", 0, 0, 0], ["U", "2c", 0.5, 0, 0.5], ["O", "4h", 0.217, 0, 0.5], ["O", "4i", 0, 0.32, 0]], "relaxed_in": "r²SCAN", "starting_structure": "a measured one from the Crystallography Open Database"}, "ground_state": {"method": "r²SCAN", "program": "dft", "energy_above_hull_meV_per_atom": 0, "magnetic_order": "none"}, "notes_on_the_results": {"notes": ["Of the 9.23 that the ions add to the mean permittivity, 3.34 comes from the vibration at 326 cm⁻¹ (kinetic energy 85% O), 1.93 from that at 138 cm⁻¹ (71% Cd, 16% U and 13% O) and 1.19 from that at 597 cm⁻¹ (88% O and 12% U). The polar vibrations' mean frequency, weighted by what each adds and taken over inverse squares, is 225 cm⁻¹.", "The lowest optical vibration's kinetic energy is 100% O, and the highest one's 100% O.", "The structure's symmetry forbids piezoelectricity."]}, "run_times": {"this_property": ["r²SCAN DFPT Γ-point phonons, permittivity and Born charges with their ground state (6 atoms, 160 k-points, 640-point k-mesh for the field's response in a reduced basis, 1,200-point k-mesh for the sum of the electric susceptibility): 91 s on 16 vCPUs (AMD EPYC)."]}}